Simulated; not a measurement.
{"formula": "Ca2PdO4", "space_group": "Pbam", "property": "point defect", "of": {"defect": "Nd on Ca's site"}, "method": {"name": "r²SCAN supercell at one k-point, searched from several starting structures in PBEsol, corrected for its size, and set against HSE06's band edges, with the 4f electrons of Nd held in the core, as many as Nd³⁺ has", "program": "VASP 6.6.1, with our DFT code for the band edges and the permittivity, and pydefect 0.10.1 for the correction", "known_error": "This sort of defect wasn't checked systematically, but donors' levels deeper than 0.1 eV were 0.4 eV from measured ones on average, and anion vacancies' 0.6 eV; any level at which the 4f shell of Nd gains or loses an electron is missing, and so is any charge that needs one; formation energies were 0.5 eV off for Schottky and Frenkel pairs, nearly all in halides, and a like calculation of neutral oxygen vacancies was 0.8 eV off."}, "notes": ["Charges from +1 to −1 were calculated, in a supercell of 84 atoms whose images lie 11.0 Å apart. There, at one mean-value k-point, away from Γ, VASP relaxed eleven defect structures with PBEsol, and then, with r²SCAN, the best at each charge that the defect held. A relaxation stops, often at its first step in the second functional, once it is predicted to gain under 4 meV more in the first or 8 meV in the second, and that gain is counted. One that runs out of steps may have up to 50 meV left. The size correction (after Kumagai and Oba) uses a static permittivity of 11.3 to 13.7 by axis.", "Only the nearest neighbours are listed, so longer bonds may be left out. In such a compound of Pd, HSE06's gap may be too wide as well as too narrow, and the levels' depths err with it. The edges' error also passes into the formation energies of charged states, and of those with a shallow or localised carrier."], "caution": "Some of these results are doubtful; see the notes after them.", "structure": {"cell": {"a": 5.756, "b": 9.422, "c": 3.204}, "sites": [["Ca", "4g", 0.0825, 0.3151, 0], ["Pd", "2b", 0, 0, 0.5], ["O", "4g", 0.213, 0.0488, 0], ["O", "4h", 0.1334, 0.8029, 0.5]], "relaxed_in": "r²SCAN", "starting_structure": "a calculated one from the Open Quantum Materials Database"}, "values": {"host_band_gap_eV": 2.44, "stable_charges": [1, 0], "further_charges_may_be_stable": true, "transition_levels": [{"charges": "+1/0", "above_valence_band_eV": 1.7, "below_conduction_band_eV": 0.74, "kind": "electron localised at the defect"}], "formation_energy_with_fermi_level_at_valence_band_top_eV": {"+1": -0.97, "0": 0.73}, "formation_energy_with_fermi_level_in_mid_gap_eV": 0.25, "growth_for_these_energies": {"chemical_potentials_from_elements_at_0_K_eV": {"Nd": -8.27, "Ca": -5.9}, "in_equilibrium_with": ["solid Ca₄PdO₆ from the Materials Project", "solid CaPd₃O₄ from the Materials Project", "solid Nd₂Pd₂O₅ from the Materials Project"]}, "unpaired_electrons_outside_4f_shells": {"+1": 0, "0": 1}, "capture_of_a_carrier": {"charge_before": 0, "captures": "hole", "zero_phonon_line_eV": 1.7, "relaxation_energy_eV": 0.66, "mean_phonon_energy_meV": 47, "huang_rhys_factor": 13.9, "classical_barrier_to_nonradiative_capture_eV": 0.41, "emission_peak_if_radiative_eV": 1.04, "emission_width_at_300_K_eV": 0.49}}, "ground_state": {"method": "r²SCAN", "program": "our DFT code", "energy_above_hull_meV_per_atom": 0, "magnetic_order": "none"}, "notes_on_the_results": {"notes": ["Aligned by the mean electrostatic potential, HSE06's valence-band top lies 0.99 eV below r²SCAN's, and its conduction-band bottom 0.42 eV above r²SCAN's, whose gap is 1.03 eV with the supercell's settings. Unless it is said below, a deep level stays put while those edges move, so its depth changes by that edge's shift.", "At the level (+1/0) the electron is localised on a single Pd (one with 6 O neighbours). Its energy is taken from the orbital that it fills, in the distorted cell with that orbital empty, since r²SCAN would spread it out, and moves with the conduction-band bottom from r²SCAN to HSE06. It isn't known whether the defect can turn negative, since no starting structure put a second electron into the first one's distortion.", "At a charge of +1, it has 7 O at 2.32 to 2.66 Å, where Ca had 7 O at 2.29 to 2.62 Å. At a charge of 0 the defect has the localised electron. 48% of its orbital is on one Pd, with 41% in all on four O nearby. The Pd's 6 bonds to O, of 1.99 to 2.09 Å, lengthen by between 0.00 and 0.17 Å.", "By these energies the crystal can't form from O₂ at 1000 K and 1 bar (−1.10 eV for O), so the growth that needs the least of that gas is taken, whether or not it is the best.", "At a charge of 0 the defect can capture a hole from the valence-band top, which frees 1.70 eV. The atoms then move, by 1.7 amu^½ Å in mass-weighted distance, and give 0.66 eV to phonons, so the emission peaks at 1.04 eV. Of that relaxation, 0.17 eV is the correction for the cell's size, mostly for the ions' polarisation beyond it. The motion and its forces are only those within the cell. By the forces that set off that motion, the phonons' mean energy is 47 meV, and so the Huang–Rhys factor is 14. That makes the band 0.42 eV wide at half its height in the cold, and 0.49 eV at 300 K. The two states' parabolas cross 0.41 eV up, which is the classical barrier to capture without light. Any error in HSE06's gap passes into these energies. Stiff modes rule the phonons' mean energy, so the Huang–Rhys factor is a lower bound. This isn't the light of a transition within Nd's own d or f shells, which wasn't calculated. In our tests in GaN, this method's emission peaks were 0.15 to 0.9 eV too low.", "The 4f electrons of Nd are held in the core, so any band edge, level or trapping that they would bring is left out. At a charge of −1, r²SCAN's own state would be stable. It is left out, since this method can't put a further electron's energy on the same footing as the trapped first one's, so the defect may well turn negative.", "These further numbers aren't settled. A state at a charge of −1 isn't counted, since this method can't put a further, loosely held electron on the same footing as the trapped first one. If it is counted, then by r²SCAN's own states, at +1, 0 and −1, without the trapped one, (+1/−1) lies 0.49 eV below the conduction-band bottom.", "By this method an electron also traps itself in the perfect crystal, by 0.42 eV, so no more than the rest of its depth binds it to the defect.", "With the Fermi level less than 0.97 eV above the valence-band top its energy is below zero, so it would form until it had pushed the Fermi level back.", "The remaining notes are on the crystal's structure and ground state.", "In our tests on compounds of Rh, Ir, Pd, Pt or Au with oxygen or a halogen, so narrow a gap in r²SCAN was typically 45 to 65% narrower than HSE06's, which may itself be too wide."]}, "run_times": {"this_property": ["Our DFT code, r²SCAN single point (14 atoms, 60 k-points): 8 s on 4 vCPUs (AMD EPYC).", "Our DFT code, HSE06 single point with band energies (14 atoms, 135 k-points, bands at 3 k-points): 88 s on 16 vCPUs (AMD EPYC).", "Our DFT code, r²SCAN single point with band energies (14 atoms, 135 k-points, bands at 4 k-points): 10 s on 4 vCPUs (AMD EPYC).", "Our DFT code, r²SCAN DFPT Γ-point phonons, permittivity and Born charges with their ground state (14 atoms, 120 k-points, further k-points of its own for the field's response): 54 s on 16 vCPUs (AMD EPYC).", "pydefect, finite-size charge corrections, 17 runs: 2 s each on 4 vCPUs, summing to 34 s.", "Its runs, timed or not, include those on the perfect crystal, and any on an element, but not those behind its hull of competing phases."]}}